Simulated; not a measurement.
{"formula": "Al2Si4O11", "space_group": "P-1", "property": "point defect", "of": {"defect": "interstitial H"}, "method": {"name": "r²SCAN+rVV10 supercell at one k-point, searched from several starting structures in PBEsol, corrected for its size, and set against HSE06's band edges", "program": "VASP 6.6.1, with our DFT code for the band edges and the permittivity, and pydefect 0.10.1 for the correction", "known_error": "Hydrogen's levels were 0.07 eV from measured ones on average in eight semiconductors, though in wide gaps it came out deep where a shallow state is also seen; formation energies were 0.5 eV off for Schottky and Frenkel pairs, nearly all in halides, and a like calculation of neutral oxygen vacancies was 0.8 eV off."}, "notes": ["Charges from +1 to −1 were calculated, in a supercell of 68 atoms whose images lie 10.4 Å apart. There, at one mean-value k-point, away from Γ, VASP relaxed eleven defect structures with PBEsol, and then, with r²SCAN+rVV10, the best at each charge that the defect held. A relaxation stops, often at its first step in the second functional, once it is predicted to gain under 4 meV more in the first or 8 meV in the second, and that gain is counted. One that runs out of steps may have up to 50 meV left. The size correction (after Kumagai and Oba) uses a static permittivity of 4.1 to 5.8 by axis.", "Only its likeliest places were calculated, so a lower one may have been missed. Only the nearest neighbours are listed, so longer bonds may be left out. HSE06 often makes so wide a gap too narrow, by a few tenths of an eV or, in the widest, by over 2 eV, so levels may lie further from one edge or both than is given, and one just inside the true gap may be missed. The edges' error also passes into the formation energies of charged states, and of those with a shallow or localised carrier.", "The remaining notes are on the crystal's structure and ground state.", "The gap in r²SCAN+rVV10 is typically 20 to 30% too narrow, by our tests."], "structure": {"cell": {"a": 5.182, "b": 5.189, "c": 9.364, "alpha": 85.86, "beta": 79.27, "gamma": 61.36}, "sites": [["Al", "2i", 0.1879, 0.1873, -0.0002], ["Si", "2i", 0.2324, 0.5103, 0.7021], ["Si", "2i", 0.4129, 0.137, 0.2993], ["O", "1a", 0, 0, 0], ["O", "2i", 0.0613, 0.2812, 0.3687], ["O", "2i", 0.1163, 0.4895, 0.8749], ["O", "2i", 0.3998, 0.1813, 0.6319], ["O", "2i", 0.461, 0.6432, 0.6755], ["O", "2i", 0.449, 0.0757, 0.1259]], "relaxed_in": "r²SCAN+rVV10", "starting_structure": "a measured one from the Crystallography Open Database"}, "values": {"host_band_gap_eV": 6.12, "stable_charges": [1, -1], "transition_levels": [{"charges": "+1/-1", "above_valence_band_eV": 3.81, "below_conduction_band_eV": 2.3}], "formation_energy_with_fermi_level_at_valence_band_top_eV": {"+1": -1.91, "-1": 5.71}, "formation_energy_with_fermi_level_in_mid_gap_eV": 1.15, "growth_for_these_energies": {"favours_the_defect": "most", "chemical_potentials_from_elements_at_0_K_eV": {"H": -0.71}, "in_equilibrium_with": ["H₂ gas at 1000 K and 1 bar"]}}, "ground_state": {"method": "r²SCAN+rVV10", "program": "our DFT code", "energy_above_hull_meV_per_atom": 56, "magnetic_order": "none"}, "notes_on_the_results": {"notes": ["Aligned by the mean electrostatic potential, HSE06's valence-band top lies 0.84 eV below r²SCAN+rVV10's, and its conduction-band bottom 0.44 eV above r²SCAN+rVV10's, whose gap is 4.84 eV with the supercell's settings. Unless it is said below, a deep level stays put while those edges move, so its depth changes by that edge's shift.", "The level (+1/−1) takes more than one electron at once (negative U), and there the charge 0 lies 1.11 eV higher.", "At a charge of +1, it has 1 O at 0.99 Å. At a charge of −1, it has 2 Al at 1.84 Å, and one O atom has moved 1.2 Å away from it.", "With the Fermi level at the valence-band top, the formation energy is 3.01 eV at a charge of 0. By these runs that charge is never stable.", "H₂ is taken as no richer than at 1000 K and 1 bar, and all else is at 0 K. Steam and hydrogen's other gaseous compounds are counted only as solids at 0 K, so in a crystal that hydrogen reduces easily the true formation energy is higher. With the Fermi level less than 1.91 eV above the valence-band top, or less than 0.40 eV below the conduction-band bottom, its energy is below zero, so it would form until it had pushed the Fermi level back."]}, "run_times": {"this_property": ["Our DFT code, r²SCAN single point (17 atoms, 60 k-points): 8 s on 4 vCPUs (AMD EPYC).", "Our DFT code, r²SCAN single point (17 atoms, 196 k-points): 7 s on 16 vCPUs (AMD EPYC).", "Our DFT code, r²SCAN single point with band energies, 2 runs (17 atoms): 7 s (60 k-points, bands at 132 k-points) and 7 s (108 k-points, bands at 4 k-points) on 16 vCPUs (AMD EPYC).", "Our DFT code, r²SCAN single point with band energies (17 atoms, 60 k-points, bands at 7 k-points): 7 s on 4 vCPUs (AMD EPYC).", "Our DFT code, HSE06 single point with band energies (17 atoms, 30 k-points, bands at 1 k-point): 54 s on 16 vCPUs (AMD EPYC).", "Our DFT code, r²SCAN DFPT Γ-point phonons, permittivity and Born charges with their ground state (17 atoms, 60 k-points, further k-points of its own for the field's response): 27 s on 16 vCPUs (AMD EPYC).", "pydefect, finite-size charge corrections, 11 runs: 2 to 3 s each on 4 vCPUs (AMD EPYC), summing to 28 s.", "Its runs, timed or not, include those on the perfect crystal, and any on an element, but not those behind its hull of competing phases."]}}